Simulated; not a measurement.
{"formula": "CaLa3Co2O8", "space_group": "Cm", "property": "relaxed structure and formation energy", "method": {"name": "r²SCAN+U (U = 2.3 eV on Co)", "program": "dft", "known_error": "On oxides and halides with a U in our tests, it missed measured formation enthalpies by 0.03 eV per atom and volumes by 1% on average. Its competing phases and elements may have used any of our builds. Put on one zero, their energies agreed within 0.13 meV per atom in nine of ten, but about one magnetic run in fifty ended in another state."}, "notes": ["A learned potential took the relaxation's first steps, and DFT finished it. No distortion of lower symmetry was looked for, except any that an order of spins or orbitals brings, so the crystal may be unstable against one.", "The hull is built from a list of measured and predicted phases of these elements, in the same method. Most of those were relaxed by a learned potential and then loosely by DFT, which in a few left the potential's cell as it was.", "The energies of the metals with a U, and of O₂, F₂ and Cl₂, each have a shift that is fitted to measured formation enthalpies.", "A label such as La1 counts that element's sites, in the structure's order.", "The formation energy is relative to fcc Ca, double hcp La, Co's fitted energy and O₂'s fitted energy.", "Its gap is called direct or indirect in the zone of the magnetic cell, which is twice as large as the crystal's primitive cell and folds its bands.", "In our tests on oxides, the gap in r²SCAN with a U missed measured ones by 0.5 eV on average, and was about as often too wide as too narrow.", "r²SCAN+U can choose the wrong magnetic order, or give one to a crystal that really has none.", "With a U, an order of the d orbitals can distort a crystal far more than it really does."], "caution": "Some of these results are doubtful; see the notes after them.", "values": {"formation_energy_eV_per_atom": -2.895, "energy_above_hull_meV_per_atom": 11, "band_gap_eV": 0.64, "gap_is_direct": false, "least_direct_gap_eV": 0.73, "density_g_per_cm3": 6.31, "volume_Å3_per_atom": 13.22, "magnetic_order": "antiferromagnetic", "kind_of_order_is_decided_in_this_method": true, "net_moment_μB_per_formula_unit": 0.0, "dimensions_of_bonding": 3, "is_polar": true, "nearest_neighbours_Å": {"Co–O": 1.88, "La–O": 2.29, "Ca–O": 2.36}, "neighbours": {"Ca": "9 O (8 at 2.36 to 2.71 and 1 at 3.18 Å) and 3 Co at 3.18 Å", "La1, La2 and La3": "9 O (8 at 2.29 to 2.73 and 1 at 3.09 to 3.11 Å)", "Co1": "6 O at 1.96 to 2.26 Å [CoO₆ octahedron, uneven bonds]", "Co2": "6 O (4 at 1.88 to 1.89 and 2 at 2.20 to 2.32 Å) [CoO₆ octahedron, uneven bonds]", "O1": "1 Co at 2.20 Å, 3 La (1 at 2.29 and 2 at 2.73 Å) and 2 Ca at 2.39 and 3.18 Å", "O2": "1 Co at 2.26 Å, 1 Ca at 2.36 Å and 4 La (1 at 2.44, 2 at 2.72 and 1 at 3.11 Å)", "O3": "1 Co at 2.17 Å, 3 La (1 at 2.35, 1 at 2.46 and 1 at 3.11 Å) and 2 Ca at 2.71 Å", "O4": "5 La (4 at 2.32 to 2.72 and 1 at 3.09 Å) and 1 Co at 2.32 Å", "O5 and O6": "2 Co at 1.88 to 1.97 Å (167 to 173° apart), 3 La at 2.53 to 2.70 Å and 1 Ca at 2.54 to 2.70 Å"}, "shortest_distances_of_other_pairs_Å": {"La–Co": 3.14, "Ca–La": 3.54, "La–La": 3.56, "Co–Co": 3.83}, "lowest_mixture_of_other_formulas": [{"formula": "La2O3", "space_group": "P-3m1", "share_of_atoms": 0.536, "formation_energy_eV_per_atom": -3.771, "structure_is_from": "the Materials Project"}, {"formula": "Co3O4", "space_group": "Fd-3m", "share_of_atoms": 0.25, "formation_energy_eV_per_atom": -1.309, "structure_is_from": "the Materials Project"}, {"formula": "CaO", "space_group": "Fm-3m", "share_of_atoms": 0.143, "formation_energy_eV_per_atom": -3.293, "structure_is_from": "the Materials Project"}, {"formula": "CoO", "space_group": "P6_3mc", "share_of_atoms": 0.071, "formation_energy_eV_per_atom": -1.233, "structure_is_from": "the Materials Project"}], "energy_above_that_mixture_meV_per_atom": 11}, "structure": {"cell": {"a": 12.599, "b": 5.347, "c": 5.493, "beta": 90.51}, "sites": [["Ca", "2a", 0, 0, 0], ["La", "2a", 0.2161, 0, 0.4985], ["La", "2a", 0.4979, 0, 0.4685], ["La", "2a", 0.7189, 0, 0.975], ["Co", "2a", 0.3629, 0, 0.9847], ["Co", "2a", 0.8639, 0, 0.4853], ["O", "2a", 0.0363, 0, 0.4276], ["O", "2a", 0.1846, 0, 0.9358], ["O", "2a", 0.5344, 0, 0.029], ["O", "2a", 0.6807, 0, 0.5301], ["O", "4b", 0.3464, 0.2541, 0.2421], ["O", "4b", 0.372, 0.2561, 0.7305]], "relaxed_in": "r²SCAN+U (U = 2.3 eV on Co)", "before_relaxation": {"source": "a calculated one from the Materials Project", "space_group": "Amm2", "cell": {"a": 5.406, "b": 5.419, "c": 12.713}, "sites": [["Ca", "2a", 0, 0, 0], ["La", "2a", 0, 0, 0.2815], ["La", "2b", 0.5, 0, 0.5036], ["La", "2b", 0.5, 0, 0.7844], ["Co", "2a", 0, 0, 0.637], ["Co", "2b", 0.5, 0, 0.1362], ["O", "2a", 0, 0, 0.4661], ["O", "2a", 0, 0, 0.8166], ["O", "2b", 0.5, 0, 0.3223], ["O", "2b", 0.5, 0, 0.9656], ["O", "8f", 0.2566, 0.2438, 0.1437]]}}, "notes_on_the_results": {"notes": ["The crystal's relaxation began in space group Amm2 with 14 atoms in the primitive cell, and didn't keep that symmetry.", "Through its 9 O, Ca shares faces with 5 La and 4 Co, edges with 4 La, and corners with 4 Ca, 4 La and 1 Co. Through its 9 O, La1 shares faces with 5 La and 4 Co, edges with 2 Ca and 2 La, and corners with 4 Ca, 4 La and 1 Co. Through its 9 O, La2 shares faces with 4 Ca, 1 La and 4 Co, edges with 4 La, and corners with 8 La and 1 Co. Through its 9 O, La3 shares faces with 1 Ca, 4 La and 4 Co, edges with 2 Ca and 2 La, and corners with 8 La and 1 Co. Through its 6 O, Co1 shares faces with 2 Ca and 6 La, and corners with 1 Ca, 1 La and 4 Co (Co–O–Co 167 to 173°). Through its 6 O, Co2 shares faces with 2 Ca and 6 La, and corners with 2 La and 4 Co (Co–O–Co 167 to 173°).", "The CoO in the mixture lies 4 meV per atom below its usual form, which is in space group Fm-3m (COD 1533087).", "No other structure of this formula was found to lie lower.", "Occupations of the d shells' natural orbitals, out of 1 for each spin, with U = 2.3 eV on Co: Co1, majority 1.00, 0.99 × 2, 0.97, 0.93 and minority 0.98 × 2, 0.17, 0.13, 0.08; Co2, majority 1.00 × 2, 0.99 × 2, 0.68 and minority 0.99, 0.98, 0.27, 0.16, 0.12.", "The electrons with a U may settle in several states, and this is the lowest that a search found in this cell. The orbitals with a U have less symmetry than the starting structure, and the atoms were free to follow."]}, "run_times": {"relaxation_and_ground_state": ["The learned potential PET-OMat, first guess at the structure, which DFT may not use (14 atoms): 10 s on 4 vCPUs (Intel Xeon).", "r²SCAN+U single point, 8 runs: from 20 s (14 atoms, 120 k-points, light settings) to 53 s (14 atoms, 50 k-points, spin-polarised) on 4 vCPUs (AMD EPYC), summing to 4.8 min.", "r²SCAN+U single point, 22 runs (spin-polarised): from 19 s (14 atoms, 120 k-points, light settings) to 1.8 min (56 atoms, 48 k-points, light settings) on 16 vCPUs (AMD EPYC), summing to 13 min.", "r²SCAN+U search for the lowest filling of the orbitals, 3 runs (spin-polarised, light settings): from 33 s (28 atoms, 8 k-points) to 3.4 min (14 atoms, 3×3×3 k-mesh) on 4 vCPUs (AMD EPYC), summing to 6.0 min.", "r²SCAN+U relaxation, 4 runs (spin-polarised): from 19 s (14 atoms, 120 k-points, 2 steps) to 91 s (28 atoms, 60 k-points, 8 steps) on 16 vCPUs (AMD EPYC), summing to 3.9 min.", "r²SCAN+U single point with band energies, 2 runs (28 atoms, 100 k-points, spin-polarised): 53 s (bands at 30 k-points) and 2.2 min (bands at 126 k-points) on 16 vCPUs (AMD EPYC).", "Together these used 6.1 vCPU-hours."]}}